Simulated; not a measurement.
{"formula": "Li2SrIrF8", "space_group": "P-1", "property": "refractive index and optical absorption", "method": {"name": "r²SCAN by independent particles, moved to HSE06's gap, without excitons, local fields, phonons or spin–orbit coupling", "program": "dft", "known_error": "We have no test on magnets, and in our tests on 54 other crystals with direct gaps over 1.2 eV, it missed the refractive index measured below the gap by 3% on average."}, "notes": ["Spin–orbit coupling, which is left out, may change the gap and this spectrum.", "The onsets share the error of HSE06's gap. In our one test on a magnet of a 4d or 5d metal HSE06's gap was about 2 eV wider than the measured one, and in 44 magnetic insulators of 3d metals it missed by 0.7 eV on average.", "The remaining notes are on the crystal's structure and ground state.", "With spin–orbit coupling a gap in r²SCAN is usually too narrow, so it needn't be nearer the real one than the gap without.", "The magnetic orders were compared without spin–orbit coupling, which is strong on Ir, and can change which is lowest.", "r²SCAN can choose the wrong magnetic order, or give one to a crystal that really has none."], "caution": "Some of these results are doubtful; see the notes after them.", "values": {"refractive_index_at_long_wavelengths": 1.53, "electronic_permittivity": 2.34, "refractive_index_at_589_nm": 1.55, "refractive_index_at_589_nm_by_polarisation": {"at 55° from b": 1.51, "at 27° from c": 1.57, "at 36° from a": 1.58}, "birefringence_at_long_wavelengths": 0.061, "birefringence_at_589_nm": 0.073, "abbe_number": null, "onset_of_direct_absorption_at_1_per_μm_eV": 2.53, "onset_above_band_gap_eV": 0.03, "onset_of_direct_absorption_at_10_per_μm_eV": 5.44, "direct_absorption_at_589_nm_per_μm": 0, "efficiency_of_an_ideal_solar_cell_0.5_μm_thick_by_direct_absorption_percent": 4.7}, "structure": {"cell": {"a": 4.377, "b": 5.417, "c": 7.365, "alpha": 69.88, "beta": 86.23, "gamma": 90.1}, "sites": [["Li", "2i", 0.5062, 0.3925, 0.1851], ["Sr", "1a", 0, 0, 0], ["Ir", "1b", 0, 0, 0.5], ["F", "2i", 0.1007, 0.7502, 0.7595], ["F", "2i", 0.1493, 0.8015, 0.3412], ["F", "2i", 0.3567, 0.2264, 0.4396], ["F", "2i", 0.4724, 0.2644, 0.9788]], "relaxed_in": "r²SCAN", "starting_structure": "a calculated one from the Alexandria database"}, "ground_state": {"method": "r²SCAN", "program": "dft", "energy_above_hull_meV_per_atom": 76, "magnetic_order": "antiferromagnetic"}, "notes_on_the_results": {"notes": ["Every transition is moved up by 1.61 eV, which makes the least direct gap 2.53 eV, as in HSE06. The band gap in HSE06 is 2.50 eV, and without phonons nothing is absorbed between the two.", "The transition across r²SCAN's least direct gap is forbidden or nearly so: its Kane energy 2|p|²/m is under 0.01 eV. No transition at that point up to 3.0 eV higher has a mean Kane energy of 1 eV.", "Some polarisation reaches 1 per μm at 2.53 eV, but from 3.40 to 5.18 eV none does, and only at 7.37 eV do they all. The first polarisation lies at 3° from b and the last at 25° from a, 69° apart. In between, the strongest absorption falls back to 0.00 per μm, at 3.51 eV.", "Up to 10 eV, the mean ε₂, smoothed by 0.1 eV, has peaks of 0.17 at 3.3 eV, 1.1 at 6.1 eV and 2.4 at 9.5 eV.", "The mean index rises by 0.0289 from 656 to 486 nm, for an Abbe number of 19.1, which doesn't count, since the crystal absorbs at or near those wavelengths.", "Sunlight (AM1.5G) offers 6.2 mA/cm² above the band gap of 2.50 eV, of which a film 500 nm thick on a mirror, with no reflection at its front, absorbs 2.3. With only the radiative loss of a perfect absorber with that gap, a film's efficiency would be 4.7%. That is as uncertain as the absorption near the edge.", "The shift exceeds the gap that it corrects, so the strength of the absorption near the edge is uncertain. Where that absorption is strong, the index is uncertain too, even at long wavelengths. In a magnet one shift for all transitions is crude, and those within an ion's own shell, which colour many such crystals, are missing. If p, d or f levels of Ir form a band edge, spin–orbit coupling mixes them, which can brighten a weak or forbidden transition, though not one that parity forbids, and can shrink the spread between polarisations.", "A weaker band lies below the main absorption, and the onset at 1 per μm may be either's.", "The remaining notes are on the crystal's structure and ground state.", "The crystal's relaxation moved far from the starting structure.", "Without a U, the gap in r²SCAN of a compound with moments on an open d shell can be several times too narrow."]}, "run_times": {"this_property": ["HSE06 single point with band energies (24 atoms, 24 k-points, bands at 6 k-points, spin-polarised): 73 s on 16 vCPUs (Intel Xeon).", "r²SCAN single point with independent-particle optics (24 atoms, 150 k-points, 75-point k-mesh for the optics, 180 bands, k·p interpolation between the k-points, spin-polarised): 1.8 min on 16 vCPUs (Intel Xeon).", "r²SCAN single point with independent-particle optics (24 atoms, 150 k-points, 1 k-point for the optics, 51 empty bands, spin-polarised): 41 s on 16 vCPUs (Intel Xeon).", "Together these used 58 vCPU-minutes."]}}